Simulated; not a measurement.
{"formula": "Ga2O3", "crystal": "α-Ga2O3", "space_group": "R-3c", "property": "how much a point defect lowers the lattice thermal conductivity", "of": {"defect": "Si on Ga's site", "site": "12c (0, 0, 0.1448)", "charge": 1, "unpaired_electrons": 0, "guest's_distance_from_that_site_in_r²SCAN_Å": 0.12, "masses_amu": {"Si": 28.1, "Ga": 69.7}, "1e20_per_cm3_as_percent_of_the_atoms": 0.097}, "series": ["Defects on Ga's site in α-Ga2O3, at a charge of +1, as scatterers of heat", "Si on Ga's site in α-Ga2O3, at each charge, as a scatterer of heat", "Si on Ga's site in different crystals, at a charge of +1, as a scatterer of heat"], "method": {"programs": "VASP 6.6.1 for the forces, phono3py 4.13 for three-phonon scattering and the Boltzmann equation, FourPhonon 1.3 for four-phonon scattering, and our own scripts for the sum over the three lowest branches, isotope scattering (by Tamura's formula), relaxations, force constants and T-matrix", "steps": ["The defect's spin and starting structure were taken from a separate search of ours in VASP, among several structures. By that search's energies in r²SCAN, set against HSE06's band edges, this is its stable charge for Fermi levels from 0 to 4.62 eV above the valence-band top, in a gap of 4.64 eV.", "It was relaxed in r²SCAN in supercells of 80 and 160 sites, and from r²SCAN's structure in HSE06 and in PBEsol in 80, each at that method's own lattice constants, in a uniform background charge. Its distances and stretching constants are given for the large supercell in r²SCAN, and for the small one in the other two.", "In each of those, force constants were calculated for the guest and its first neighbours, and for any far-moved or spin-bearing atoms and their neighbours, by moves of ±0.02 Å, with symmetry used for equivalent atoms. In r²SCAN's small supercell that was done for the nearest 11 atoms, out to about the second neighbours, and every method takes the outer ones' part from there. HSE06 and PBEsol take the change from the small supercell to the large one from r²SCAN. Further out, to about 8 Å, the change in the force constants comes from the defect's strain and the pure crystal's third-order constants.", "Each phonon's rate of scattering is the T-matrix's, which holds to all orders for one defect in an endless crystal (after Mingo and others, 2010). It's averaged over the defect's orientations, multiplied by the concentration, and added to the phonon's other rates. A rate that is given for a frequency is a weighted mean over the phonons within about 12% of it, each scaled to it as the fourth power (or within about 20% and as the square, for the pure crystal's). So near a sharp resonance it can be far from the rate at that very frequency. Mass and bonds interfere, so their separate parts don't add up to the whole. A resonance here is a frequency at which one scattering channel's phase shift rises through an odd multiple of π/2, where that channel scatters as strongly as it can. It may be sharp or very broad, and is counted only if the shift goes on by at least 0.1π before it falls back. The shifts are found with the crystal's spectrum smoothed over about 0.2% of its highest frequency, so a resonance that needs a sharper feature of that spectrum, such as a flat band's edge, isn't counted. In 200 tests on coarser grids of frequencies and wavevectors, 96% gave the same result within 3%. In the others the lowest resonance moved by up to 60%, or was found on only one grid.", "The pure crystal was relaxed in each method, at 0 K and with no thermal expansion. HSE06's was relaxed in r²SCAN with the hybrid's change in the forces and stress added, as found in a supercell of 80 atoms.", "Its harmonic force constants come from moving each atom by ±0.02 Å, in r²SCAN in a supercell of 160 atoms. HSE06's and PBEsol's are those, plus the method's own difference from r²SCAN in 80 atoms. Each supercell has one k-point, away from Γ, and a cutoff of 420 eV. The dipoles' long-range part has VASP's Born charges in PBEsol, and the electronic permittivity in r²SCAN from our DFT code. It's multiplied by 1.05 in HSE06 and 0.90 in PBEsol, as fitted to their distant force constants.", "Its third- and fourth-order constants were fitted to the forces in small, randomly shaken supercells, in r²SCAN and in PBEsol. HSE06 has no fit of its own. It takes r²SCAN's, with the third order multiplied by 0.96, the ratio of the two methods' cubic forces in one shaken supercell.", "The conductivity is the lattice's alone, with three-phonon, four-phonon and natural isotope scattering, and is a mean over directions unless one is named. Relaxation times were summed over a mesh of 2,535 wavevectors, except in the three lowest branches, which our own script summed over 6,000 distinct ones that crowd towards Γ. There the three- and four-phonon rates are interpolated, with the three-phonon ones near Γ calculated on meshes two and four times as fine. For longer waves than were calculated, both are taken to fall as the square of the frequency. What the full solution of the Boltzmann equation adds to the relaxation times' result was taken from a mesh of 441 wavevectors, and the tunnelling between branches was added."], "known_error": "This method missed our pass mark against measurements at 300 K. For 11 impurities that give few free carriers, r²SCAN's added thermal resistivity is typically off by a factor of 1.6, either way, where the mark was 1.5. The worst three are off by 2.5 to 3, and the conductivity itself typically by 22%. Of 21 pairs of their samples that differ clearly, 15 are in the right order. A twelfth impurity gave no result. No oxide is in that check. It's much worse for dopants that give free carriers. For five in Si, 3C-SiC and GaN, the measured added resistivity is typically four times r²SCAN's, and can be far more, probably because the carriers' own scattering is left out. So these values aren't those of a crystal with that many free carriers. The change in the force constants is cut off beyond the nearest atoms, in every method alike. Against r²SCAN's own forces for a frozen sound wave, on ten dopants, that put the bonds' part of the scattering off by about 10% in the middle of the acoustic band, and by a typical factor of 1.5 (2.7 at worst) at the lowest frequencies tested, either way. Against published calculations of 12 defects, r²SCAN's added resistivity is within 40% for nine. For three shallow dopants it's about two to four times smaller than theirs, which we haven't explained."}, "results": {"r²SCAN": {"mean_conductivity_at_300_K_without_free_carriers_W_per_m_K": {"pure": 16.2, "1e17 per cm³": 16.2, "1e18 per cm³": 16.2, "1e19 per cm³": 16.1, "1e20 per cm³": 15.2, "1e21 per cm³": 11.3}, "defects_per_cm3_that_lower_it_by": {"a tenth": 1.9e+20, "half": "over 1e21"}, "with_1e20_defects_per_cm3": {"fall_at_300_K_percent": 5.9, "added_thermal_resistivity_at_300_K_m_K_per_kW": 3.9, "conductivity_at_300_K_with_part_of_the_scattering_W_per_m_K": {"the change of mass alone": 15.8, "the change of the bonds alone": 15.4}, "other_conductivities_W_per_m_K": {"across c, at 300 K": {"pure": 16.4, "with_defects": 15.5}, "along c, at 300 K": {"pure": 15.7, "with_defects": 14.7}, "at 200 K": {"pure": 28.0, "with_defects": 25.2}, "at 400 K": {"pure": 11.6, "with_defects": 11.1}, "at 600 K": {"pure": 7.45, "with_defects": 7.27}, "with boundaries that limit free paths to 20 nm, at 300 K": {"pure": 5.98, "with_defects": 5.63}, "with boundaries that limit free paths to 100 nm, at 300 K": {"pure": 9.24, "with_defects": 8.59}, "with boundaries that limit free paths to 1000 nm, at 300 K": {"pure": 13.1, "with_defects": 12.2}}, "below_which_half_of_the_heat_is_carried_by_relaxation_times_at_300_K": {"frequency_THz": {"pure": 2.6}, "free_path_nm": {"pure": 65}}, "mean_scattering_rates_of_phonons_at_300_K_per_ns": {"1.5 THz": {"by_the_defects": 0.44, "by_their_mass_alone": 0.081, "by_their_bonds_alone": 0.35, "in_the_pure_crystal": 40}, "2 THz": {"by_the_defects": 1.9, "by_their_mass_alone": 0.26, "by_their_bonds_alone": 1.7, "in_the_pure_crystal": 70}, "3 THz": {"by_the_defects": 22, "by_their_mass_alone": 1.5, "by_their_bonds_alone": 25, "in_the_pure_crystal": 180}, "4 THz": {"by_the_defects": 55, "by_their_mass_alone": 7.5, "by_their_bonds_alone": 53, "in_the_pure_crystal": 370}, "6 THz": {"by_the_defects": 54, "by_their_mass_alone": 32, "by_their_bonds_alone": 28, "in_the_pure_crystal": 420}, "8 THz": {"by_the_defects": 81, "by_their_mass_alone": 44, "by_their_bonds_alone": 55, "in_the_pure_crystal": 850}}}, "lowest_resonance": "none up to 8.6 THz, below which over 90% of the pure crystal's heat is carried", "the_guest's_neighbours": [{"to": "3 O", "distance_Å": 1.77, "stretching_constant_eV_per_Å2": 6.4}, {"to": "3 O", "distance_Å": 1.9, "stretching_constant_eV_per_Å2": 0.2}], "Ga's_neighbours_in_the_pure_crystal": [{"to": "3 O", "distance_Å": 1.93, "stretching_constant_eV_per_Å2": 6.8}, {"to": "3 O", "distance_Å": 2.07, "stretching_constant_eV_per_Å2": 1.5}], "principal_stiffnesses_against_moving_that_atom_alone_eV_per_Å2": {"Si": [22.3, 25.5, 25.5], "Ga in the pure crystal": [15.2, 19.5, 19.5]}}, "HSE06": {"mean_conductivity_at_300_K_without_free_carriers_W_per_m_K": {"pure": 14.6, "1e17 per cm³": 14.6, "1e18 per cm³": 14.6, "1e19 per cm³": 14.5, "1e20 per cm³": 13.7, "1e21 per cm³": 10.3}, "defects_per_cm3_that_lower_it_by": {"a tenth": 1.9e+20, "half": "over 1e21"}, "with_1e20_defects_per_cm3": {"fall_at_300_K_percent": 5.8, "added_thermal_resistivity_at_300_K_m_K_per_kW": 4.2, "conductivity_at_300_K_with_part_of_the_scattering_W_per_m_K": {"the change of mass alone": 14.3, "the change of the bonds alone": 13.9}, "other_conductivities_W_per_m_K": {"across c, at 300 K": {"pure": 14.7, "with_defects": 13.8}, "along c, at 300 K": {"pure": 14.4, "with_defects": 13.5}, "at 200 K": {"pure": 24.8, "with_defects": 22.4}, "at 400 K": {"pure": 10.4, "with_defects": 10.0}, "at 600 K": {"pure": 6.83, "with_defects": 6.67}, "with boundaries that limit free paths to 20 nm, at 300 K": {"pure": 5.68, "with_defects": 5.36}, "with boundaries that limit free paths to 100 nm, at 300 K": {"pure": 8.57, "with_defects": 8.0}, "with boundaries that limit free paths to 1000 nm, at 300 K": {"pure": 11.9, "with_defects": 11.1}}, "below_which_half_of_the_heat_is_carried_by_relaxation_times_at_300_K": {"frequency_THz": {"pure": 2.6}, "free_path_nm": {"pure": 58}}, "mean_scattering_rates_of_phonons_at_300_K_per_ns": {"1.5 THz": {"by_the_defects": 0.52, "by_their_mass_alone": 0.085, "by_their_bonds_alone": 0.43, "in_the_pure_crystal": 47}, "2 THz": {"by_the_defects": 2.3, "by_their_mass_alone": 0.27, "by_their_bonds_alone": 2.1, "in_the_pure_crystal": 82}, "3 THz": {"by_the_defects": 30, "by_their_mass_alone": 1.6, "by_their_bonds_alone": 35, "in_the_pure_crystal": 220}, "4 THz": {"by_the_defects": 53, "by_their_mass_alone": 7.8, "by_their_bonds_alone": 51, "in_the_pure_crystal": 420}, "6 THz": {"by_the_defects": 56, "by_their_mass_alone": 32, "by_their_bonds_alone": 30, "in_the_pure_crystal": 470}, "8 THz": {"by_the_defects": 84, "by_their_mass_alone": 41, "by_their_bonds_alone": 61, "in_the_pure_crystal": 980}}}, "lowest_resonance": "none up to 8.7 THz, below which over 90% of the pure crystal's heat is carried", "the_guest's_neighbours": [{"to": "3 O", "distance_Å": 1.77, "stretching_constant_eV_per_Å2": 6.3}, {"to": "3 O", "distance_Å": 1.89, "stretching_constant_eV_per_Å2": 0.2}], "Ga's_neighbours_in_the_pure_crystal": [{"to": "3 O", "distance_Å": 1.92, "stretching_constant_eV_per_Å2": 6.3}, {"to": "3 O", "distance_Å": 2.08, "stretching_constant_eV_per_Å2": 1.1}], "principal_stiffnesses_against_moving_that_atom_alone_eV_per_Å2": {"Si": [23.1, 26.2, 26.2], "Ga in the pure crystal": [14.7, 19.1, 19.1]}}, "PBEsol": {"mean_conductivity_at_300_K_without_free_carriers_W_per_m_K": {"pure": 15.1, "1e17 per cm³": 15.1, "1e18 per cm³": 15.1, "1e19 per cm³": 15.0, "1e20 per cm³": 14.3, "1e21 per cm³": 10.9}, "defects_per_cm3_that_lower_it_by": {"a tenth": 2.1e+20, "half": "over 1e21"}, "with_1e20_defects_per_cm3": {"fall_at_300_K_percent": 5.2, "added_thermal_resistivity_at_300_K_m_K_per_kW": 3.7, "conductivity_at_300_K_with_part_of_the_scattering_W_per_m_K": {"the change of mass alone": 14.8, "the change of the bonds alone": 14.5}, "other_conductivities_W_per_m_K": {"across c, at 300 K": {"pure": 15.4, "with_defects": 14.6}, "along c, at 300 K": {"pure": 14.4, "with_defects": 13.6}, "at 200 K": {"pure": 26.0, "with_defects": 23.7}, "at 400 K": {"pure": 10.8, "with_defects": 10.4}, "at 600 K": {"pure": 6.99, "with_defects": 6.84}, "with boundaries that limit free paths to 20 nm, at 300 K": {"pure": 5.72, "with_defects": 5.41}, "with boundaries that limit free paths to 100 nm, at 300 K": {"pure": 8.75, "with_defects": 8.19}, "with boundaries that limit free paths to 1000 nm, at 300 K": {"pure": 12.3, "with_defects": 11.6}}, "below_which_half_of_the_heat_is_carried_by_relaxation_times_at_300_K": {"frequency_THz": {"pure": 2.5}, "free_path_nm": {"pure": 62}}, "mean_scattering_rates_of_phonons_at_300_K_per_ns": {"1.5 THz": {"by_the_defects": 0.4, "by_their_mass_alone": 0.094, "by_their_bonds_alone": 0.29, "in_the_pure_crystal": 43}, "2 THz": {"by_the_defects": 1.7, "by_their_mass_alone": 0.3, "by_their_bonds_alone": 1.4, "in_the_pure_crystal": 75}, "3 THz": {"by_the_defects": 22, "by_their_mass_alone": 1.8, "by_their_bonds_alone": 24, "in_the_pure_crystal": 200}, "4 THz": {"by_the_defects": 43, "by_their_mass_alone": 9.1, "by_their_bonds_alone": 41, "in_the_pure_crystal": 380}, "6 THz": {"by_the_defects": 52, "by_their_mass_alone": 32, "by_their_bonds_alone": 27, "in_the_pure_crystal": 420}, "8 THz": {"by_the_defects": 80, "by_their_mass_alone": 39, "by_their_bonds_alone": 60, "in_the_pure_crystal": 940}}}, "lowest_resonance": "none up to 8.4 THz, below which over 90% of the pure crystal's heat is carried", "the_guest's_neighbours": [{"to": "3 O", "distance_Å": 1.78, "stretching_constant_eV_per_Å2": 5.9}, {"to": "3 O", "distance_Å": 1.9, "stretching_constant_eV_per_Å2": 0.8}], "Ga's_neighbours_in_the_pure_crystal": [{"to": "3 O", "distance_Å": 1.93, "stretching_constant_eV_per_Å2": 6.1}, {"to": "3 O", "distance_Å": 2.08, "stretching_constant_eV_per_Å2": 1.3}], "principal_stiffnesses_against_moving_that_atom_alone_eV_per_Å2": {"Si": [21.5, 24.3, 24.3], "Ga in the pure crystal": [13.8, 18.0, 18.0]}}}, "agreement": "At 300 K, 1e20 of these defects per cm³ lower the mean conductivity by 5.9% in r²SCAN, 5.8% in HSE06 and 5.2% in PBEsol. So the methods agree closely on the added resistivity, whose largest value is 1.15 times the smallest. Beside that of the Ga that it replaces, the guest's mean stiffness is 35% higher in r²SCAN, 43% higher in HSE06 and 41% higher in PBEsol. In every method the change of the bonds alone scatters more than that of mass. None of them has a resonance in the range that was searched.", "structure": {"host": {"cell_in_Å": {"r²SCAN": {"a": 4.996, "c": 13.465}, "HSE06": {"a": 4.986, "c": 13.454}, "PBEsol": {"a": 5.004, "c": 13.452}}, "sites_in_r²SCAN": [["Ga", "12c", 0.0, 0.0, 0.1448], ["O", "18e", 0.3033, 0.0, 0.25]], "starting_structure": "a measured one from the Crystallography Open Database"}, "the_guest's_place_in_r²SCAN_as_fractions_of_the_cell": [0.0, 0.0, 0.154], "nearby_atoms_in_r²SCAN_in_Å_from_the_guest_with_x_along_a_and_y_in_the_plane_of_a_and_b": [["Si", 0.0, 0.0, 0.0], ["O", 0.85, 1.31, -0.84], ["O", -1.56, 0.09, -0.84], ["O", 0.7, -1.39, -0.84], ["O", 1.43, -0.01, 1.24], ["O", -0.71, 1.25, 1.24], ["O", -0.72, -1.24, 1.24], ["Ga", 0.0, 0.0, 2.79], ["Ga", -2.49, 1.44, 0.46], ["Ga", 0.0, -2.88, 0.46], ["Ga", 2.5, 1.44, 0.46]]}, "notes": {"on all the methods": ["These values are for this defect alone, spread at random, with no clusters or precipitates. The higher concentrations may be far more than the crystal can dissolve.", "A charged defect comes with free carriers or with other defects that balance its charge, and their own scattering is left out, as is any heat that carriers conduct. For a shallow dopant, the free carriers can scatter more than the dopant does.", "The charge's pull on the ions is included only within the supercell. In 16 tests in r²SCAN, carrying it on to 11 Å by Coulomb's law typically raised the added resistivity by about 10% (from −4 to +21%), so it's probably a little low here, unless other charges screen that pull. The rates at the lowest frequencies typically rose by half, and at most nearly threefold, while some others fell. In 56 more tests it moved the lowest resonance by over 10% in about a tenth, and at most by a factor of two.", "Spin–orbit coupling is left out.", "In r²SCAN, the added resistivity at 1e20 per cm³ changes by 1.1% without the finest mesh of wavevectors, by relaxation times, and by 5.3% if the second neighbours' own force constants come from the strain alone.", "One of the pure crystal's shear moduli can be found from its long waves in two ways, which elasticity requires to agree. As speeds of sound, they differ by 13% in r²SCAN, probably from errors in the supercell's most distant force constants. ", "The pure crystal's own force constants and scattering rates were calculated once beforehand, in 842 core-hours, which the runs below leave out.", "VASP prints its BRMIX warning once in a charged cell's first, rough run, since that starts from neutral atoms' density. That one is harmless."]}, "run_times": ["r²SCAN relaxation in VASP (80 atoms): 828 s on 16 vCPUs (AMD EPYC).", "r²SCAN force constants in VASP, 2 runs (80 atoms): 840 to 4,520 s each on 16 vCPUs (AMD EPYC).", "the change in the force constants, and the supercell's stability, 4 runs: 1 to 2 s each on 4 vCPUs (AMD EPYC).", "r²SCAN relaxation in VASP (160 atoms): 1,716 s on 32 vCPUs (AMD EPYC).", "r²SCAN force constants in VASP, 3 runs (160 atoms): 2,661 to 3,787 s each on 32 vCPUs (AMD EPYC).", "the T-matrix, and the Boltzmann equation in phono3py, 3 runs: 155 to 349 s each on 16 vCPUs (Intel Xeon).", "the scattering's phase shifts, for any resonances, 3 runs: 65 to 67 s each on 16 vCPUs (Intel Xeon).", "HSE06 relaxation in VASP (80 atoms): 1,086 s on 32 vCPUs (AMD EPYC).", "HSE06 force constants in VASP, 3 runs (80 atoms): 1,931 to 3,666 s each on 32 vCPUs (AMD EPYC, Intel Xeon).", "PBEsol relaxation in VASP (80 atoms): 316 s on 16 vCPUs (AMD EPYC).", "PBEsol force constants in VASP (80 atoms): 960 s on 16 vCPUs (Intel Xeon)."]}